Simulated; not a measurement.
{"formula": "Ba2Zn3", "space_group": "Cmcm", "property": "optical response and colour of a metal", "method": {"name": "r²SCAN", "program": "dft", "known_error": "In our tests on 21 metals, its reflectance near 633 nm missed the measured one by 4 percentage points in the median, but by 19 to 28 in copper, TiN and AuAl₂, and in an earlier test by 38 in VN."}, "notes": ["The spectrum is that of independent particles, without local fields or spin–orbit coupling. The free electrons' damping isn't calculated, but taken as 0.1 eV. The transitions between bands are smeared by 0.1 eV, and their lifetimes, which would smooth peaks and dips, are left out.", "A reflectance is a flat surface's at normal incidence, and the colour is that of its mirror reflection in daylight. They and ε are means over polarisations. The film is free-standing and has that mean ε, and the sunlight is AM1.5G. The sphere is far smaller than the wavelength, and a value for a range is a mean over photon energy.", "Local fields would change ε most for light polarised perpendicular to its layers.", "The lowest plasmon is taken as the first energy at which ε₁ rises through zero with an ε₂ under 2, or under 5 if that zero is sharp. The strongest peak of energy loss can lie far higher. Over 8 eV ε₁ often grazes zero, so the plasmon can be many eV wide, and another zero could have counted. Its energy hasn't been tested against measurement."], "caution": "The crystal's structure or ground state is in some doubt; see the notes after the results.", "values": {"unscreened_plasma_energy_of_free_electrons_eV": 3.1, "least_unscreened_plasma_energy_over_polarisations_eV": 2.37, "polarisation_of_plasmon_and_onset": "along c", "lowest_plasmon_eV": 9.02, "interband_onset_eV": null, "reflectance_percent": {"450 nm": 43, "550 nm": 65, "633 nm": 72, "650 nm": 73}, "permittivity_at_633_nm": {"ε1": -11, "ε2": 7.7}, "interband_ε2": {"0.5 eV": 72, "0.75 eV": 55, "1 eV": 40, "1.25 eV": 26, "1.5 eV": 18, "2 eV": 7.0, "3 eV": 4.5, "5 eV": 3.4}, "plasmonic_quality_−ε1/ε2_at_633_nm": 1.4, "colour_CIELAB": {"L*": 84, "a*": 0, "b*": 19, "C*": 19}, "sunlight_absorbed_by_an_opaque_piece_percent": 34, "daylight_through_a_10_nm_film_percent": 52, "width_of_hyperbolic_range_eV": 0.0, "absorption_of_a_small_sphere_in_water_um2_per_um3": {"400 to 700 nm": 41, "700 to 1350 nm": 5.2}, "mean_interband_ε2_from_800_to_2500_nm": 41}, "structure": {"cell": {"a": 4.579, "b": 29.829, "c": 4.638}, "sites": [["Ba", "4c", 0, 0.0666, 0.25], ["Ba", "4c", 0, 0.8018, 0.25], ["Zn", "4c", 0, 0.3874, 0.25], ["Zn", "4c", 0, 0.4774, 0.25], ["Zn", "4c", 0, 0.6574, 0.25]], "relaxed_in": "r²SCAN", "starting_structure": "a guess, made by putting other elements into a known structure and scaling its cell"}, "ground_state": {"method": "r²SCAN", "program": "dft", "energy_above_hull_meV_per_atom": 33, "magnetic_order": "none"}, "notes_on_the_results": {"notes": ["The free electrons' plasma energy is 3.10 eV (3.3 along a, 2.4 along b and 3.5 along c). The plasmon is given for light polarised along c, where the crystal conducts best. With the transitions between bands, the lowest plasmon lies at 9.02 eV, where that polarisation's ε₁ rises through zero and ε₂, with the free electrons' part, is 0.63. By axis, the lowest plasmons are: none under 8 eV (a zero at 3.38 eV is too damped) along a, 7.23 eV (a zero at 0.35 eV is too damped) along b and none under 8 eV along c.", "Up to 8 eV, the mean ε₂ of the transitions between bands has local peaks of 5.7 at 3.5 eV and 1.8 at 7.6 eV. For light polarised along c, the ε₂ of the transitions between bands is already over 1 at 0.3 eV, the lowest energy that is looked at, so no onset is given. A clear window, in which it stays under 1 just above the plasmon, is looked for only where the plasmon lies under 5 eV.", "At 633 nm, by axis, ε is −7.3 + 7.2i along a, −11 + 9.2i along b and −14 + 6.7i along c. Depending on the polarisation, it reflects 65% along a, 71% along b and 82% along c, a contrast of 17 points.", "Between 0.5 and 5 eV, a small sphere of it in water absorbs with its most prominent peak at 2.66 eV, where its cross-section for each volume is 61 μm² per μm³ and ε is −3.6 + 3.6i for the polarisation that absorbs most. By 5 eV that cross-section has risen further, to 99. The sphere's plasmon needs ε₁ near −3.5 and a small ε₂.", "From 3.39 eV to 5.22 eV, ε₁ is negative for one polarisation and positive for another, and that is the widest of several such stretches. But to count as hyperbolic it has to be larger in size than ε₂ in both, and no such range is 0.05 eV wide. Within that stretch it comes nearest at 5.00 eV, where ε is 1.6 + 4.5i along a, −1.5 + 2.7i along b and −1.4 + 3.0i along c.", "The remaining notes are on the crystal's structure and ground state.", "The crystal lies 33 meV per atom above another structure of this formula, one from Alexandria in space group Immm."]}, "run_times": {"this_property": ["r²SCAN single point with independent-particle optics (10 atoms, 200 k-points, 164 bands, k·p interpolation between the k-points): 3.3 min on 4 vCPUs (Intel Xeon)."]}}